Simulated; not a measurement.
{"formula": "CaSc4Sb5", "space_group": "Immm", "property": "relaxed structure and formation energy", "method": {"name": "r²SCAN+rVV10", "program": "dft"}, "notes": ["A learned potential took the relaxation's first steps, and DFT finished it. No distortion of lower symmetry was looked for, except any that an order of spins or orbitals brings, so the crystal may be unstable against one.", "The values with spin–orbit coupling rest on a further run, with no atom moved. All the others leave it out.", "The hull is built from a list of measured and predicted phases of these elements, in the same method. Most of those were relaxed by a learned potential and then loosely by DFT, which in a few left the potential's cell as it was.", "In our tests the cohesive energies of 22 transition metals missed by 0.4 eV per atom on average, and a compound carries its elements' errors in proportion.", "The states at the Fermi level are averaged over about 0.1 eV.", "A label such as Sc1 counts that element's sites, in the structure's order.", "The formation energy is relative to fcc Ca, hcp Sc (ferromagnetic in r²SCAN+rVV10, unlike the real metal; the moments lower that metal by about 40 meV per Sc atom) and rhombohedral Sb.", "Our list of phases has no other structure of this formula, so none was compared."], "values": {"formation_energy_eV_per_atom": -1.081, "energy_above_hull_meV_per_atom": 41, "cohesive_energy_eV_per_atom": 4.39, "band_gap_eV": 0.0, "states_at_fermi_level_per_eV_per_atom": 0.22, "unenhanced_sommerfeld_coefficient_mJ_per_K2_per_mol_of_atoms": 0.53, "density_g_per_cm3": 5.23, "volume_Å3_per_atom": 26.32, "magnetic_order": "none", "formation_energy_with_spin_orbit_eV_per_atom": -1.085, "band_gap_with_spin_orbit_eV": 0.0, "states_at_fermi_level_with_spin_orbit_per_eV_per_atom": 0.23, "dimensions_of_bonding": 3, "is_polar": false, "nearest_neighbours_Å": {"Sc–Sb": 2.89, "Ca–Sb": 2.98}, "neighbours": {"Ca": "6 Sb (2 at 2.98 and 4 at 3.11 Å) [octahedron, angles 84 to 96°]", "Sc1": "6 Sb (2 at 2.89, 2 at 2.95 and 2 at 2.98 Å) [octahedron]", "Sc2": "6 Sb (2 at 2.95, 2 at 2.97 and 2 at 2.99 Å) [octahedron, angles 87 to 93°]", "Sb1": "4 Sc at 2.95 Å and 2 Ca at 2.98 Å", "Sb2": "4 Sc (2 at 2.89 and 2 at 2.99 Å) and 2 Ca at 3.11 Å", "Sb3": "6 Sc (2 at 2.95, 2 at 2.97 and 2 at 2.98 Å) [octahedron]"}, "lowest_mixture_of_other_formulas": [{"formula": "ScSb", "space_group": "Fm-3m", "share_of_atoms": 0.8, "formation_energy_eV_per_atom": -1.13, "structure_is_from": "the Materials Project"}, {"formula": "CaSb", "space_group": "P-62m", "share_of_atoms": 0.2, "formation_energy_eV_per_atom": -1.09, "structure_is_by_analogy": true}], "energy_above_that_mixture_meV_per_atom": 41}, "structure": {"cell": {"a": 4.176, "b": 5.958, "c": 21.157}, "sites": [["Ca", "2a", 0, 0, 0], ["Sc", "4i", 0, 0, 0.2035], ["Sc", "4i", 0, 0, 0.4015], ["Sb", "2d", 0.5, 0, 0.5], ["Sb", "4j", 0.5, 0, 0.1092], ["Sb", "4j", 0.5, 0, 0.3017]], "relaxed_in": "r²SCAN+rVV10", "before_relaxation": {"source": "a calculated one from the Alexandria database", "space_group": "Immm", "cell": {"a": 4.196, "b": 5.988, "c": 21.291}, "sites": [["Ca", "2a", 0, 0, 0], ["Sc", "4i", 0, 0, 0.2038], ["Sc", "4i", 0, 0, 0.4015], ["Sb", "2d", 0.5, 0, 0.5], ["Sb", "4j", 0.5, 0, 0.1095], ["Sb", "4j", 0.5, 0, 0.3019]]}}, "notes_on_the_results": {"notes": ["No lower state came from starting with parallel spins."], "on_the_method": {"known_error": "On compounds with a large volume per atom in our tests, it missed measured formation enthalpies by 0.06 eV per atom and volumes by 1.7% on average. Its competing phases and elements may have used any of our builds. Put on one zero, their energies agreed within 0.13 meV per atom in nine of ten, but about one magnetic run in fifty ended in another state."}}, "run_times": {"relaxation_and_ground_state": ["The learned potential PET-MAD, first guess at the structure, which DFT may not use (10 atoms): 9 s on 4 vCPUs (AMD EPYC).", "r²SCAN+rVV10 single point, 4 runs (10 atoms): from 13 s (40 k-points, spin-polarised) to 19 s (120 k-points, spin-polarised, light settings) on 4 vCPUs (AMD EPYC), summing to 63 s.", "r²SCAN+rVV10 single point (10 atoms, 336 k-points): 8 s on 16 vCPUs (AMD EPYC).", "r²SCAN+rVV10 relaxation (10 atoms, 200 k-points, 4 steps): 12 s on 16 vCPUs (AMD EPYC).", "r²SCAN+rVV10 single point with band energies (10 atoms, 160 k-points, bands at 185 k-points): 20 s on 16 vCPUs (Intel Xeon).", "r²SCAN+rVV10 single point with density of states (10 atoms, 100 k-points, 800-point k-mesh for the density of states): 8 s on 16 vCPUs (AMD EPYC).", "r²SCAN+rVV10+SOC single point with density of states (10 atoms, 100 k-points, 800-point k-mesh for the density of states): 32 s on 16 vCPUs (AMD EPYC).", "Together these used 26 vCPU-minutes."]}}